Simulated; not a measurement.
{"formula": "CuAlTeS", "space_group": "Cc", "property": "point defect", "of": {"defect": "N on S's site"}, "method": {"name": "DD-RSH-CAM supercell at one k-point, with the atoms held where r²SCAN left them after a search in PBEsol, and corrected for its size", "program": "VASP 6.6.1, with our DFT code for the band gap and the permittivities, and pydefect 0.10.1 for the correction", "known_error": "Four deep acceptors' levels were 0.4 to 1.2 eV deeper than measured."}, "notes": ["Charges from +1 to −1 were calculated, in a supercell of 48 atoms whose images lie 10.5 Å apart. There, at one mean-value k-point, away from Γ, VASP relaxed eight defect structures with PBEsol, and then, with r²SCAN, the best at each charge that the defect held. A relaxation stops, often at its first step in the second functional, once it is predicted to gain under 4 meV more in the first or 8 meV in the second, and that gain is counted. One that runs out of steps may have up to 50 meV left. The size correction (after Kumagai and Oba) uses a static permittivity of 9.3 to 9.8 by axis.", "Only the nearest neighbours are listed, so longer bonds may be left out.", "The remaining notes are on the crystal's structure and ground state.", "r²SCAN puts Cu's and Ag's filled d levels too high, so such a compound's gap is typically 0.6 to 1.1 eV too narrow, and can close."], "caution": "Some of these results are doubtful; see the notes after them.", "values": {"host_band_gap_eV": 2.98, "stable_charges": [0, -1], "further_charges_may_be_stable": true, "transition_levels": [{"charges": "0/-1", "above_valence_band_eV": 0.92, "below_conduction_band_eV": 2.06}]}, "structure": {"cell": {"a": 8.003, "b": 8.001, "c": 6.83, "beta": 124.73}, "sites": [["Cu", "4a", 0, 0.1511, 0], ["Al", "4a", 0.0449, 0.3941, 0.4986], ["Te", "4a", 0.148, 0.121, 0.7497], ["S", "4a", 0.15, 0.3788, 0.249]], "relaxed_in": "r²SCAN", "starting_structure": "a calculated one from the Open Quantum Materials Database"}, "ground_state": {"method": "r²SCAN", "program": "our DFT code", "energy_above_hull_meV_per_atom": 45, "magnetic_order": "none"}, "notes_on_the_results": {"notes": ["VASP then ran DD-RSH-CAM on three of the defect's structures and on the perfect cell, with the atoms held. Those are the states that were stable in r²SCAN or might become so, and the hybrid hasn't tested any other charge. The valence-band top is the perfect cell's highest level, moved by r²SCAN's step from its k-point to the true top, and the gap of 3.0 eV is DD-RSH-CAM's by our DFT code. These values leave out spin–orbit coupling, which narrows the ground state's gap by 0.02 eV. DD-RSH-CAM's share of exact exchange falls from 100% at short range to 13% at long range, which is the inverse of the crystal's electronic permittivity, and is half way between at 0.4 Å. In our tests DD-RSH-CAM gives Cu₂O its measured gap, but makes those of CuCl, CuBr and CuI 0.5 to 0.8 eV too wide.", "As the Fermi level rises through the gap, the defect's charge goes from 0 to −1. (0/−1) lies 0.92 eV above the valence-band top and 2.06 eV below the conduction-band bottom. No positive state was found to be stable in the gap (but no starting structure put a second hole into the first one's distortion).", "Counting from the valence-band top, the study from r²SCAN's energies, in HSE06's gap of 2.5 eV, has (0/−1) at 0.35 eV. That puts (0/−1) 2.13 eV below HSE06's conduction-band bottom. That study's energy at a charge of 0 isn't plain r²SCAN's, whose self-interaction tends to spread a carrier. The trapped hole's energy is taken from its orbital, as calculated in the same structure without that carrier.", "At a charge of −1, it has 2 Al at 1.83 Å and 2 Cu at 2.01 Å, where S had 2 Al at 2.30 Å and 2 Cu at 2.31 Å. At a charge of 0, with one unpaired electron and 87% of the atoms' spin on one Cu, it has 2 Al at 1.85 Å and 2 Cu at 1.99 Å, where S had 2 Al at 2.30 Å and 2 Cu at 2.31 Å, and lies 0.3 Å off the site.", "At a charge of 0, DD-RSH-CAM leaves a force of 1.0 eV/Å, net of any in the perfect cell, on an atom, so that state might gain up to some tenths of an eV by relaxing. With self-interaction taken out, the study in r²SCAN traps a hole 0.35 eV from the valence-band top, at a charge of 0. Methods can differ by half an eV or more on such a carrier, even on one structure."]}, "run_times": {"this_property": ["Our DFT code, r²SCAN DFPT permittivity and Born charges with their ground state (8 atoms, 80 k-points, 288-point k-mesh for the density and further k-points of its own for the field's response): 57 s on 16 vCPUs (AMD EPYC).", "Our DFT code, RPA@r²SCAN dielectric matrix at one q-point with its ground state (8 atoms, 4 k-points, 750 empty bands, 150 eV screening cutoff): 12 s on 16 vCPUs (AMD EPYC).", "Our DFT code, DD-RSH-CAM single point (8 atoms, 60 k-points): 34 s on 16 vCPUs (AMD EPYC 9R45).", "Our DFT code, DD-RSH-CAM's screened stand-in single point with band energies (8 atoms, 60 k-points, bands at 2 k-points): 93 s on 16 vCPUs (Intel Xeon).", "Our DFT code, r²SCAN single point (8 atoms, 60 k-points): 6 s on 4 vCPUs (AMD EPYC 9R45).", "Our DFT code, HSE06 single point with band energies (8 atoms, 60 k-points, bands at 2 k-points): 96 s on 16 vCPUs (Intel Xeon).", "Our DFT code, r²SCAN single point with band energies (8 atoms, 5×5×5 k-mesh, bands at 4 k-points): 8 s on 4 vCPUs (AMD EPYC 9R45).", "Our DFT code, r²SCAN DFPT Γ-point phonons, permittivity and Born charges with their ground state (8 atoms, 80 k-points, 288-point k-mesh for the density and further k-points of its own for the field's response): 86 s on 16 vCPUs (AMD EPYC).", "pydefect, finite-size charge corrections, 12 runs: 2 to 3 s each on 4 vCPUs (AMD EPYC), summing to 26 s.", "Its runs, timed or not, include those on the perfect crystal, and the semilocal search for the defect's structures."]}}